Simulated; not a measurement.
{"formula": "Rb2USnSe4", "space_group": "P2/m", "property": "effective masses", "method": {"name": "r²SCAN+rVV10 without spin–orbit coupling or phonons, as the bare bands' conductivity masses, averaged over each edge's carriers at 300 K", "program": "The DFT code and BoltzTraP2 26.3.1"}, "notes": ["A carrier's mass is the harmonic mean over directions.", "The distance to the next band is the least at one k-point, among the states within 0.1 eV of the edge.", "The moments are held in their order, which a real crystal may have lost at 300 K. Another order, even of nearly the same energy, can halve or double a heavy mass.", "Values are capped at 50 mₑ. A heavier mass is only rough, and the interpolation's noise can make it far too light.", "In reality an actinide's 5f bands are much changed by spin–orbit coupling and by correlation, which are left out, so the figures for any edge that is made of them are only a rough guide.", "The remaining notes are on the crystal's structure and ground state.", "A partly filled 5f shell has several states in r²SCAN, and a calculation can end in one that is up to 0.1 eV per atom above the lowest, with another gap and another ranking of the magnetic orders.", "The ground state's moments on uranium are the spins alone, without the orbital moments that spin–orbit coupling brings. The real moments on uranium, and their order, may be quite different, or they may vanish.", "r²SCAN puts the filled 5f levels of uranium too high and the empty ones too low, so the real gap may be much wider than r²SCAN's.", "With spin–orbit coupling a gap in r²SCAN+rVV10 is usually too narrow, so it needn't be nearer the real one than the gap without.", "r²SCAN+rVV10 can choose the wrong magnetic order, or give one to a crystal that really has none."], "caution": "Some of these results are doubtful; see the notes after them.", "values": {"electron_mass_mₑ": 7.8, "electron_masses_by_direction_mₑ": {"along b": 3.1, "along c": 16, "normal to the bc plane": "over 50"}, "electron_density_of_states_mass_mₑ": 5.4, "effective_density_of_conduction_states_at_300_K_per_cm3": 3.2e+20, "distance_to_the_next_conduction_band_of_its_spin_eV": 0.11, "hole_mass_mₑ": 1.9, "hole_masses_by_direction_mₑ": {"along b": 0.65, "at 2° from c": "over 50", "at 2° from the normal to the bc plane": "over 50"}, "hole_density_of_states_mass_mₑ": 4.7, "effective_density_of_valence_states_at_300_K_per_cm3": 2.5e+20, "distance_to_the_next_valence_band_of_its_spin_eV": 0.19}, "structure": {"cell": {"a": 7.55, "b": 4.314, "c": 8.129, "beta": 107.24}, "sites": [["Rb", "1a", 0, 0, 0], ["Rb", "1e", 0.5, 0.5, 0], ["U", "1f", 0, 0.5, 0.5], ["Sn", "1g", 0.5, 0, 0.5], ["Se", "2m", 0.2213, 0, 0.6972], ["Se", "2n", 0.2473, 0.5, 0.3022]], "relaxed_in": "r²SCAN+rVV10", "starting_structure": "a calculated one from the Alexandria database"}, "ground_state": {"method": "r²SCAN+rVV10", "program": "dft", "energy_above_hull_meV_per_atom": 0, "magnetic_order": "antiferromagnetic"}, "notes_on_the_results": {"notes": ["Electrons: 3.10 mₑ along b, 16.2 along c and 1400 normal to the bc plane, with a harmonic mean of 7.78. Their density-of-states mass, with all bands and valleys, is 5.45 mₑ. At the edge's own wavevector, the next band of its spin lies 0.20 eV higher. Among the states within 0.1 eV of the edge, that vertical distance falls to about 0.11 eV.", "Holes: 0.65 mₑ along b, 240 at 2° from c and over 2400 at 2° from the normal to the bc plane, with a harmonic mean of 1.93. Their density-of-states mass, with all bands and valleys, is 4.65 mₑ. At the edge's own wavevector, the next band of its spin lies 0.22 eV lower. Among the states within 0.1 eV of the edge, that vertical distance falls to about 0.19 eV.", "The gap of these bands, 0.68 eV, is well under HSE06's, 1.64, so their edges may be other states than the real ones, or have other shapes.", "The magnetic cell is twice as large as the crystal's primitive cell. That folds the bands, so the next band can be the same one, brought from another wavevector."], "on_the_method": {"known_error": "We have no test on magnets or on bands as narrow as its electrons', whose masses depend strongly on the functional, and whose real carriers often hop as small polarons."}}, "run_times": {"this_property": ["r²SCAN+rVV10 single point with band energies, 5 runs (16 atoms, 80 k-points, spin-polarised): from 43 s (bands at 39 k-points) to 4.2 min (bands at 154 k-points) on 16 vCPUs, summing to 11 min.", "BoltzTraP2, band interpolation and Boltzmann transport (16 atoms, 12 bands, 311 irreducible k-points): 5 s on 4 vCPUs (Intel Xeon).", "Together these used 2.9 vCPU-hours."]}}